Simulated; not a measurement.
{"formula": "Ga3VO7", "space_group": "R3m", "property": "Seebeck coefficient against doping and temperature", "of": {"carriers": "holes"}, "method": {"name": "Boltzmann equation at a constant relaxation time, on r²SCAN's bands with spin–orbit coupling", "program": "The DFT code and BoltzTraP2 26.3.1"}, "notes": ["BoltzTraP2 interpolated the bands from 76 k-points that symmetry leaves distinct, and misses further points near the edges by about 3 meV.", "Each mass is that of one parabolic band with as many holes and the same conductivity or Seebeck coefficient.", "The values without an axis are for grains of all orientations side by side.", "While one sign of carrier conducts, the coefficient depends on how the relaxation time changes with energy, and not on its length. The second set of values has scattering in proportion to the density of states, which in doped crystals missed measurements by more, nearly always falling short, and sometimes had the wrong sign.", "Doping only moves the Fermi level in the static crystal's bands, which is crude at 10²¹ per cm³. Phonon drag and polarons are left out, and whether the crystal can be so doped or so heated isn't calculated.", "The remaining notes are on the crystal's structure and ground state.", "In our tests on thirteen oxides of pentavalent V, the gap in r²SCAN was from 13% narrower than the measured one to 30% wider, and more often wider."], "caution": "Some of these results are doubtful; see the notes after them.", "structure": {"cell": {"a": 8.074, "c": 6.941}, "sites": [["Ga", "9b", 0.1253, 0.8747, 0], ["V", "3a", 0, 0, 0.594], ["O", "3a", 0, 0, 0.8521], ["O", "9b", 0.2031, 0.7969, 0.774], ["O", "9b", 0.2201, 0.7799, 0.1869]], "relaxed_in": "r²SCAN", "starting_structure": "a calculated one, made by putting other elements into a structure from the Materials Project or the Crystallography Open Database and relaxing it with the learned potential PET-OMat"}, "values": {"net_doping_per_cm3": [1e+18, 1e+19, 1e+20, 1e+21], "seebeck_coefficient_microvolt_per_K": {"300 K": [699, 501, 305, 126], "600 K": [789, 590, 393, 202], "900 K": [840, 641, 443, 248]}, "seebeck_coefficient_with_scattering_by_density_of_states_microvolt_per_K": {"300 K": [638, 440, 245, 68], "600 K": [726, 528, 330, 138], "900 K": [783, 585, 386, 192]}, "seebeck_coefficient_by_axis_microvolt_per_K": {"a": {"300 K": [698, 500, 304, 125], "600 K": [789, 591, 393, 202], "900 K": [844, 646, 448, 253]}, "c": {"300 K": [700, 502, 306, 129], "600 K": [788, 590, 392, 200], "900 K": [831, 633, 435, 239]}}, "conductivity_over_relaxation_time_1e18_per_ohm_m_s": {"300 K": [0.011, 0.11, 1.1, 9.7], "600 K": [0.0073, 0.073, 0.72, 6.5], "900 K": [0.005, 0.05, 0.5, 4.6]}, "conductivity_over_relaxation_time_by_axis_1e18_per_ohm_m_s": {"a": {"300 K": [0.011, 0.11, 1.1, 9.4], "600 K": [0.0071, 0.071, 0.7, 6.3], "900 K": [0.0049, 0.049, 0.49, 4.6]}, "c": {"300 K": [0.012, 0.12, 1.2, 10], "600 K": [0.0077, 0.077, 0.76, 6.8], "900 K": [0.0052, 0.052, 0.52, 4.8]}}, "fermi_level_below_the_valence_band_top_eV": {"300 K": [-0.15, -0.09, -0.03, 0.05], "600 K": [-0.36, -0.24, -0.12, 0.0], "900 K": [-0.61, -0.43, -0.25, -0.06]}, "conductivity_mass_in_electron_masses": {"300 K": [2.5, 2.5, 2.5, 2.9], "600 K": [3.8, 3.9, 3.9, 4.4], "900 K": [5.6, 5.6, 5.7, 6.1]}, "seebeck_mass_in_electron_masses": {"300 K": [4.9, 4.9, 4.9, 4.8], "600 K": [4.9, 4.9, 4.9, 4.9], "900 K": [4.9, 4.9, 4.9, 4.8]}, "highest_power_factor_over_relaxation_time_1e10_W_per_m_K2_s": {"300 K": 16, "600 K": 26, "900 K": 29}, "doping_at_that_power_factor_per_cm3": {"300 K": 6e+20, "600 K": 1e+21, "900 K": 1e+21}, "seebeck_coefficient_at_that_power_factor_microvolt_per_K": {"300 K": 161, "600 K": 202, "900 K": 248}, "gap_of_these_bands_eV": 3.72}, "ground_state": {"method": "r²SCAN", "program": "dft", "energy_above_hull_meV_per_atom": 22, "magnetic_order": "none"}, "notes_on_the_results": {"notes": ["The bands have a gap of 3.72 eV, against a gap of 3.72 eV without spin–orbit coupling.", "Within 0.3 eV of their top, the valence bands have maxima at the zone-boundary point k = (0.5, 0, 0.5) (3 valleys), at a point near k = (0, 0, 0.75) (2 valleys, with one spin, 0.15 eV lower), at Γ (one valley, 0.17 eV lower), at a point near k = (0, 0, 0.25) (2 valleys, with one spin, 0.23 eV lower) and further off at other points. Here k is in the reciprocal axes of the conventional cell. Valleys with a barrier of under 15 meV between them count as one. Where the coupling parts the spins, a valley that is named for a point may lie beside it.", "The highest power factor is sought among the dopings of 10¹⁷ to 10²¹ per cm³ that give the coefficient the carriers' own sign, and leave the Fermi level within 0.5 eV of the gap. At 600 and 900 K it is still rising at one of those limits."], "on_the_method": {"known_error": "In our only tests with gaps over 1 eV in r²SCAN, on three oxides and TiCoSb, whose gaps reach 2.2 eV, it fell short of all 14 measured coefficients, typically by a third."}}, "run_times": {"this_property": ["r²SCAN+SOC single point with band energies, 2 runs (11 atoms, 100 k-points): 16 s (bands at 44 k-points) and 18 s (bands at 60 k-points) on 16 vCPUs (AMD EPYC).", "BoltzTraP2, band interpolation and Boltzmann transport (11 atoms, 18 bands, 76 irreducible k-points): 6 s on 4 vCPUs (AMD EPYC).", "BoltzTraP2, band interpolation and search for valleys (11 atoms, 18 bands, 76 irreducible k-points): 2 s on 4 vCPUs (AMD EPYC).", "Together these used 9.6 vCPU-minutes."]}}